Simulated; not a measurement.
{"formula": "GaV2O5", "space_group": "P-1", "property": "relaxed structure and formation energy", "method": {"name": "r²SCAN", "program": "dft", "known_error": "On oxides and halides in our tests, it missed measured formation enthalpies by 0.07 eV per atom and volumes by 1% on average. Its competing phases and elements may have used any of our builds. Put on one zero, their energies agreed within 0.13 meV per atom in nine of ten, but about one magnetic run in fifty ended in another state."}, "notes": ["A learned potential took the relaxation's first steps, and DFT finished it. No distortion of lower symmetry was looked for, except any that an order of spins or orbitals brings, so the crystal may be unstable against one.", "The hull is built from a list of measured and predicted phases of these elements, in the same method. Most of those were relaxed by a learned potential and then loosely by DFT, which in a few left the potential's cell as it was.", "In our tests the cohesive energies of 22 transition metals missed by 0.4 eV per atom on average, and a compound carries its elements' errors in proportion.", "A label such as Ga1 counts that element's sites, in the structure's order.", "The formation energy is relative to α-Ga, bcc V and O₂ molecules.", "Our list of phases has no other structure of this formula, so none was compared.", "The relaxed crystal is itself among the listed phases, one from the Materials Project.", "Its gap is called direct or indirect in the zone of the magnetic cell, which is twice as large as the crystal's primitive cell and folds its bands.", "r²SCAN can choose the wrong magnetic order, or give one to a crystal that really has none."], "caution": "Some of these results are doubtful; see the notes after them.", "structure": {"cell": {"a": 5.992, "b": 8.985, "c": 9.774, "alpha": 94.9, "beta": 107.94, "gamma": 99.59}, "sites": [["Ga", "2i", 0.0596, 0.6888, 0.2755], ["Ga", "2i", 0.21, 0.6187, 0.6129], ["Ga", "2i", 0.4395, 0.3114, 0.7236], ["V", "1a", 0, 0, 0], ["V", "1d", 0.5, 0, 0], ["V", "2i", 0.0671, 0.9701, 0.6509], ["V", "2i", 0.1368, 0.646, 0.9484], ["V", "2i", 0.2874, 0.3787, 0.3851], ["V", "2i", 0.3666, 0.3529, 0.0521], ["V", "2i", 0.4327, 0.0303, 0.3498], ["O", "2i", 0.0075, 0.2406, 0.3903], ["O", "2i", 0.0601, 0.3998, 0.9182], ["O", "2i", 0.0833, 0.5438, 0.4001], ["O", "2i", 0.115, 0.0224, 0.2179], ["O", "2i", 0.1465, 0.1981, 0.6934], ["O", "2i", 0.1873, 0.3781, 0.1843], ["O", "2i", 0.2056, 0.8466, 0.9886], ["O", "2i", 0.2496, -0.0002, 0.4992], ["O", "2i", 0.2919, 0.1514, 0.0105], ["O", "2i", 0.3161, 0.6259, 0.8179], ["O", "2i", 0.3539, 0.8013, 0.3069], ["O", "2i", 0.3854, 0.978, 0.7819], ["O", "2i", 0.4117, 0.4585, 0.6003], ["O", "2i", 0.4413, 0.6002, 0.0826], ["O", "2i", 0.4956, 0.7595, 0.6091]], "relaxed_in": "r²SCAN", "before_relaxation": {"source": "a calculated one from the Materials Project", "space_group": "P-1", "cell": {"a": 6.128, "b": 9.145, "c": 9.957, "alpha": 95.14, "beta": 107.88, "gamma": 99.55}, "sites": [["Ga", "2i", 0.06, 0.688, 0.2779], ["Ga", "2i", 0.2117, 0.6222, 0.6124], ["Ga", "2i", 0.4375, 0.3115, 0.7217], ["V", "1a", 0, 0, 0], ["V", "1d", 0.5, 0, 0], ["V", "2i", 0.0691, 0.9688, 0.6532], ["V", "2i", 0.1365, 0.6453, 0.9486], ["V", "2i", 0.2936, 0.3807, 0.3865], ["V", "2i", 0.3654, 0.3547, 0.0517], ["V", "2i", 0.4302, 0.0257, 0.3469], ["O", "2i", 0.0001, 0.2371, 0.3886], ["O", "2i", 0.0597, 0.4012, 0.9181], ["O", "2i", 0.0804, 0.5413, 0.3988], ["O", "2i", 0.106, 0.022, 0.2132], ["O", "2i", 0.1481, 0.2003, 0.6961], ["O", "2i", 0.1823, 0.3764, 0.179], ["O", "2i", 0.2065, 0.845, 0.9905], ["O", "2i", 0.239, 0.0003, 0.4995], ["O", "2i", 0.294, 0.1552, 0.0104], ["O", "2i", 0.3156, 0.6257, 0.82], ["O", "2i", 0.3509, 0.7972, 0.3036], ["O", "2i", 0.3821, 0.9774, 0.7868], ["O", "2i", 0.4107, 0.4578, 0.602], ["O", "2i", 0.4412, 0.599, 0.082], ["O", "2i", 0.4906, 0.7534, 0.6084]]}}, "values": {"formation_energy_eV_per_atom": -2.479, "energy_above_hull_meV_per_atom": 11, "cohesive_energy_eV_per_atom": 5.78, "band_gap_eV": 0.1, "gap_is_direct": true, "least_direct_gap_eV": 0.1, "density_g_per_cm3": 5.13, "volume_Å3_per_atom": 10.17, "magnetic_order": "antiferromagnetic", "kind_of_order_is_decided_in_this_method": true, "net_moment_μB_per_formula_unit": 0.0, "dimensions_of_bonding": 3, "is_polar": false, "nearest_neighbours_Å": {"V–O": 1.76, "Ga–O": 1.8}, "neighbours": {"Ga1 and Ga3": "4 O at 1.80 to 1.86 Å [GaO₄ tetrahedron]", "Ga2": "6 O at 1.90 to 2.05 Å [GaO₆ octahedron, angles 79 to 101°]", "V1, V2 and V5": "6 O at 1.87 to 2.10 Å [VO₆ octahedron, uneven bonds, angles 78 to 101°]", "V3, V4, V6 and V7": "6 O at 1.76 to 2.17 Å [VO₆ octahedron, uneven bonds, angles 77 to 102°]", "O1 and O15": "2 V at 1.85 to 1.93 Å and 1 Ga at 1.96 Å", "O2 and O14": "1 Ga at 1.86 Å and 3 V at 2.02 to 2.17 Å", "O3": "3 Ga (1 at 1.85, 1 at 1.99 and 1 at 2.05 Å) and 1 V at 2.10 Å", "O4 and O12": "3 V at 1.93 to 2.01 Å", "O5 and O11": "2 Ga at 1.80 Å (112 to 113° apart) and 1 V at 2.00 to 2.01 Å", "O6": "3 V (1 at 1.87 and 2 at 1.94 Å)", "O7 and O9": "3 V (1 at 1.76 to 1.77 and 2 at 2.00 to 2.02 Å)", "O8": "4 V (3 at 2.09 and 1 at 2.11 Å)", "O10": "1 Ga at 1.90 Å and 2 V at 1.90 and 1.92 Å", "O13": "2 Ga at 1.86 and 2.05 Å and 2 V at 2.02 and 2.08 Å"}, "shortest_distances_of_other_pairs_Å": {"V–V": 2.92, "Ga–V": 2.99, "Ga–Ga": 2.99}, "lowest_mixture_of_other_formulas": [{"formula": "V4O7", "space_group": "P-1", "share_of_atoms": 0.688, "formation_energy_eV_per_atom": -2.674, "structure_is_from": "the Materials Project"}, {"formula": "Ga2O3", "space_group": "C2/m", "share_of_atoms": 0.312, "formation_energy_eV_per_atom": -2.087, "structure_is_from": "the Materials Project"}], "energy_above_that_mixture_meV_per_atom": 11}, "notes_on_the_results": {"notes": ["Through its 4 O, Ga1 shares corners with 4 Ga (Ga–O–Ga 112 to 121°) and 6 V. Through its 6 O, Ga2 shares edges with 1 Ga and 3 V, and corners with 3 Ga (Ga–O–Ga 117 to 121°) and 4 V. Through its 4 O, Ga3 shares corners with 3 Ga (Ga–O–Ga 112 to 121°) and 7 V. Through its 6 O, each V shares edges with 0 to 3 Ga and 1 to 4 V, and corners with 0 to 4 Ga and 3 to 8 V (V–O–V 128 to 180°).", "Without a U, the gap in r²SCAN of a compound with moments on an open d shell can be several times too narrow."]}, "run_times": {"relaxation_and_ground_state": ["The learned potential PET-OMat, first guess at the structure, which DFT may not use (48 atoms): 19 s on 4 vCPUs (AMD EPYC).", "r²SCAN single point, 56 runs: from 17 s (48 atoms, 60 k-points, light settings) to 4.0 min (96 atoms, 120 k-points, spin-polarised) on 16 vCPUs (AMD EPYC), summing to 59 min.", "r²SCAN relaxation, 6 runs (spin-polarised): from 4.1 min (48 atoms, 90 k-points, 9 steps) to 6.4 min (96 atoms, 56 k-points, 14 steps) on 16 vCPUs (AMD EPYC), summing to 29 min.", "r²SCAN single point with band energies, 2 runs (96 atoms, 120 k-points, spin-polarised): 5.1 min (bands at 34 k-points) and 7.8 min (bands at 70 k-points) on 16 vCPUs (AMD EPYC).", "Together these used 27 vCPU-hours."]}}